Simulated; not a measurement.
{"material": "Ag(111) on Mo-ended Mo₃Si(001) (A15 structure)", "family": "metal films on silicides and a germanide", "design": {"metal": "Ag(111)", "substrate": "Mo3Si(001):Mo"}, "interface": "Ag(111) on Mo-ended Mo₃Si(001) (A15 structure)", "metal_structure": "fcc", "model": "A clean film on a clean face, at 0 K. It is strained to a common cell with at least six of its atoms to a layer, and never to a smaller one or a multiple of that, even where the two lattices match, so it usually meets the face at many different sites. The work of adhesion is the work to part them, or twice the metal's surface energy if that is less. The contact angle follows from it by the Young–Dupré equation.", "method": "r²SCAN+rVV10 with PAW at 450 eV, in the DFT code. The learned potential PET-MAD searched for the face's reconstruction and the film's placing, and DFT relaxed the lowest that it found, with the ceramic's lower half held and the film's outer layers rigid. There is no dipole correction. Each material's crystal and surface energy, and an insulator's band edges, were calculated once beforehand, and aren't among this design's timed runs.", "check_against_measurements": {"summary": "No measurement of wetting was found for these crystals, so the values are unchecked. On insulating oxides and halides, the same method's changes were 0.73 J/m² off, against 0.84 for predicting none.", "properties": {}}, "warnings": ["This face's ending names its highest atoms, or an ionic crystal's highest cation, which needn't make up its whole outer plane."], "work_of_adhesion_J_per_m2": 2.26, "work_to_part_J_per_m2": 2.26, "work_to_part_before_sides_relax_J_per_m2": 2.64, "work_to_part_by_PET_MAD_J_per_m2": 1.87, "given_back_as_sides_relax_J_per_m2": {"film": 0.35, "ceramic": 0.03}, "contact_angle_degrees": 35, "metal_surface_energy_J_per_m2": 1.24, "ceramic_surface_energy_mean_of_both_faces_J_per_m2": 3.13, "first_layer_above_highest_ceramic_atom_angstrom": 2.01, "first_layer_to_nearest_ceramic_atom": {"Ag–Mo": {"least_angstrom": 2.61, "mean_angstrom": 2.84, "film_atoms": 10, "film_atoms_near_the_least": 9, "near_means_within_angstrom": 0.35}, "Ag–Si": {"least_angstrom": 3.05, "mean_angstrom": 3.75, "film_atoms": 10, "film_atoms_near_the_least": 1, "near_means_within_angstrom": 0.35}}, "in_the_top_angstrom_of_a_cell_of_the_bare_face": "1 Mo and 1 Si", "area_angstrom2": 71.3, "film_principal_strains": [0.0148, -0.0235], "angle_as_laid_between_film_shortest_in_plane_bond_and_face_shortest_repeat_degrees": 0.0, "k_mesh": [5, 2, 1], "crystals": ["Mo₃Si is indexed in Pm-3n, with a = 4.874 Å, as DFT relaxed it. It started from the Crystallography Open Database's entry 1539541, which PET-MAD relaxed first."], "structure_relaxed_by_PET_MAD": {"cell_angstrom": [[4.874, 0.0, 0.0], [0.0, 14.622, 0.0], [0.0, 0.0, 28.819]], "elements": ["Mo", "Mo", "Mo", "Mo", "Mo", "Mo", "Si", "Si", "Si", "Mo", "Mo", "Mo", "Mo", "Mo", "Mo", "Mo", "Mo", "Mo", "Si", "Si", "Si", "Mo", "Mo", "Mo", "Mo", "Mo", "Mo", "Mo", "Mo", "Mo", "Si", "Si", "Si", "Mo", "Mo", "Mo", "Mo", "Mo", "Mo", "Mo", "Mo", "Mo", "Si", "Si", "Si", "Mo", "Mo", "Mo", "Ag", "Ag", "Ag", "Ag", "Ag", "Ag", "Ag", "Ag", "Ag", "Ag", "Ag", "Ag", "Ag", "Ag", "Ag", "Ag", "Ag", "Ag", "Ag", "Ag", "Ag", "Ag", "Ag", "Ag", "Ag", "Ag", "Ag", "Ag", "Ag", "Ag", "Ag", "Ag", "Ag", "Ag", "Ag", "Ag", "Ag", "Ag", "Ag", "Ag"], "positions_angstrom": [[1.236, 14.621, 5.65], [1.236, 4.873, 5.65], [1.236, 9.747, 5.65], [3.637, 0.001, 5.65], [3.637, 4.875, 5.65], [3.637, 9.749, 5.65], [2.436, 2.437, 5.5], [2.436, 7.311, 5.5], [2.436, 12.185, 5.5], [4.874, 2.437, 6.526], [4.874, 7.311, 6.526], [4.874, 12.185, 6.526], [2.437, 3.648, 7.917], [2.437, 8.522, 7.917], [2.437, 13.396, 7.917], [2.437, 1.226, 7.917], [2.437, 6.1, 7.917], [2.437, 10.974, 7.917], [4.874, -0.0, 7.918], [4.874, 4.874, 7.918], [4.874, 9.748, 7.918], [0.0, 2.437, 9.074], [0.0, 7.311, 9.074], [0.0, 12.185, 9.074], [1.212, -0.0, 10.334], [1.216, 4.876, 10.358], [1.215, 9.746, 10.358], [3.658, -0.001, 10.334], [3.655, 4.876, 10.358], [3.656, 9.745, 10.357], [2.437, 2.439, 10.346], [2.438, 7.314, 10.375], [2.437, 12.188, 10.345], [4.875, 2.43, 11.555], [4.875, 7.31, 11.57], [4.875, 12.19, 11.554], [2.436, 3.654, 12.748], [2.436, 8.549, 12.799], [2.435, 13.421, 12.731], [2.437, 1.195, 12.734], [2.439, 6.068, 12.798], [2.438, 10.964, 12.745], [4.872, 0.002, 12.811], [4.873, 4.865, 12.839], [4.873, 9.761, 12.839], [-0.01, 2.414, 13.907], [-0.009, 7.314, 13.915], [-0.007, 12.212, 13.906], [7.289, 1.547, 15.656], [4.846, 0.014, 16.052], [7.265, 4.413, 15.577], [4.833, 2.984, 16.507], [7.284, 7.328, 15.655], [4.828, 5.814, 16.299], [7.264, 10.245, 15.582], [4.828, 8.837, 16.292], [7.289, 13.11, 15.652], [4.831, 11.669, 16.51], [4.626, 1.417, 18.67], [7.069, 0.016, 18.193], [4.624, 4.444, 18.743], [7.097, 2.943, 18.343], [4.628, 7.327, 18.643], [7.081, 5.857, 18.263], [4.624, 10.207, 18.742], [7.08, 8.798, 18.264], [4.625, 13.237, 18.672], [7.097, 11.712, 18.341], [6.313, 1.478, 20.966], [3.876, 0.015, 20.966], [6.313, 4.402, 20.966], [3.876, 2.94, 20.966], [6.313, 7.326, 20.966], [3.876, 5.864, 20.966], [6.313, 10.251, 20.966], [3.876, 8.789, 20.966], [6.313, 13.175, 20.966], [3.876, 11.713, 20.966], [7.938, 1.478, 23.319], [5.501, 0.015, 23.319], [7.938, 4.402, 23.319], [5.501, 2.94, 23.319], [7.938, 7.326, 23.319], [5.501, 5.864, 23.319], [7.938, 10.251, 23.319], [5.501, 8.789, 23.319], [7.938, 13.175, 23.319], [5.501, 11.713, 23.319]]}, "structure_relaxed_by_DFT": {"cell_angstrom": [[4.874, 0.0, 0.0], [0.0, 14.622, 0.0], [0.0, 0.0, 28.819]], "elements": ["Mo", "Mo", "Mo", "Mo", "Mo", "Mo", "Si", "Si", "Si", "Mo", "Mo", "Mo", "Mo", "Mo", "Mo", "Mo", "Mo", "Mo", "Si", "Si", "Si", "Mo", "Mo", "Mo", "Mo", "Mo", "Mo", "Mo", "Mo", "Mo", "Si", "Si", "Si", "Mo", "Mo", "Mo", "Mo", "Mo", "Mo", "Mo", "Mo", "Mo", "Si", "Si", "Si", "Mo", "Mo", "Mo", "Ag", "Ag", "Ag", "Ag", "Ag", "Ag", "Ag", "Ag", "Ag", "Ag", "Ag", "Ag", "Ag", "Ag", "Ag", "Ag", "Ag", "Ag", "Ag", "Ag", "Ag", "Ag", "Ag", "Ag", "Ag", "Ag", "Ag", "Ag", "Ag", "Ag", "Ag", "Ag", "Ag", "Ag", "Ag", "Ag", "Ag", "Ag", "Ag", "Ag"], "positions_angstrom": [[1.236, 14.621, 5.65], [1.236, 4.873, 5.65], [1.236, 9.747, 5.65], [3.637, 0.001, 5.65], [3.637, 4.875, 5.65], [3.637, 9.749, 5.65], [2.436, 2.437, 5.5], [2.436, 7.311, 5.5], [2.436, 12.185, 5.5], [4.874, 2.437, 6.526], [4.874, 7.311, 6.526], [4.874, 12.185, 6.526], [2.437, 3.648, 7.917], [2.437, 8.522, 7.917], [2.437, 13.396, 7.917], [2.437, 1.226, 7.917], [2.437, 6.1, 7.917], [2.437, 10.974, 7.917], [4.874, -0.0, 7.918], [4.874, 4.874, 7.918], [4.874, 9.748, 7.918], [0.0, 2.437, 9.074], [0.0, 7.311, 9.074], [0.0, 12.185, 9.074], [1.213, 0.0, 10.356], [1.218, 4.877, 10.378], [1.218, 9.746, 10.377], [3.661, 0.0, 10.356], [3.656, 4.877, 10.378], [3.656, 9.746, 10.377], [2.437, 2.436, 10.331], [2.436, 7.312, 10.371], [2.437, 12.187, 10.329], [4.874, 2.432, 11.53], [4.873, 7.312, 11.551], [4.874, 12.191, 11.53], [2.436, 3.641, 12.746], [2.437, 8.549, 12.819], [2.437, 13.418, 12.729], [2.437, 1.204, 12.732], [2.437, 6.075, 12.817], [2.437, 10.982, 12.742], [4.874, 0.002, 12.854], [4.873, 4.863, 12.876], [4.874, 9.763, 12.875], [-0.002, 2.398, 13.876], [-0.012, 7.314, 13.892], [-0.002, 12.227, 13.876], [7.286, 1.564, 15.604], [4.844, 0.012, 15.905], [7.25, 4.426, 15.509], [4.826, 2.998, 16.423], [7.272, 7.324, 15.587], [4.812, 5.808, 16.209], [7.251, 10.226, 15.51], [4.812, 8.842, 16.201], [7.286, 13.089, 15.604], [4.826, 11.654, 16.426], [4.626, 1.407, 18.542], [7.062, 0.015, 18.122], [4.63, 4.452, 18.628], [7.099, 2.945, 18.245], [4.632, 7.327, 18.529], [7.083, 5.856, 18.161], [4.63, 10.198, 18.626], [7.082, 8.796, 18.16], [4.626, 13.246, 18.543], [7.1, 11.707, 18.246], [6.321, 1.479, 20.816], [3.884, 0.017, 20.816], [6.321, 4.403, 20.816], [3.884, 2.941, 20.816], [6.321, 7.328, 20.816], [3.884, 5.866, 20.816], [6.321, 10.252, 20.816], [3.884, 8.79, 20.816], [6.321, 13.177, 20.816], [3.884, 11.714, 20.816], [7.945, 1.479, 23.169], [5.508, 0.017, 23.169], [7.945, 4.403, 23.169], [5.508, 2.941, 23.169], [7.945, 7.328, 23.169], [5.508, 5.866, 23.169], [7.945, 10.252, 23.169], [5.508, 8.79, 23.169], [7.945, 13.177, 23.169], [5.508, 11.714, 23.169]]}, "run_times": ["search of a film's placings with PET-MAD (88 atoms): 62 s on 16 vCPUs (AMD EPYC).", "r²SCAN+rVV10 relaxation of a slab, 5 runs (40 to 88 atoms): 38 to 424 s each on 16 vCPUs (AMD EPYC, Intel Xeon)."]}